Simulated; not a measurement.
{"formula": "Cs3Na2UCl9", "space_group": "P-3m1", "property": "band gap", "method": {"name": "HSE06, without phonons or spin–orbit coupling", "program": "dft", "known_error": "We have no test on such magnets, and in our tests on four magnetic dioxides of actinides HSE06 missed the measured gap by 0.3 eV on average."}, "notes": ["The least direct gap is taken within one spin.", "Spin–orbit coupling, which is left out, splits a partly filled f shell, and may change this gap markedly.", "The remaining notes are on the crystal's structure and ground state.", "The ground state's moments on uranium are the spins alone, without the orbital moments that spin–orbit coupling brings. The real moments on uranium, and their order, may be quite different, or they may vanish.", "r²SCAN+U can choose the wrong magnetic order, or give one to a crystal that really has none."], "caution": "The crystal's structure or ground state is in some doubt; see the notes after the results.", "structure": {"cell": {"a": 7.661, "c": 9.554}, "sites": [["Cs", "1a", 0, 0, 0], ["Cs", "2d", "1/3", "2/3", 0.2784], ["Na", "2d", "1/3", "2/3", 0.8507], ["U", "1b", 0, 0, 0.5], ["Cl", "3e", 0.5, 0, 0], ["Cl", "6i", 0.1625, 0.8375, 0.6577]], "relaxed_in": "r²SCAN+U (U = 1 eV on uranium)", "starting_structure": "a calculated one from the Alexandria database"}, "values": {"band_gap_eV": 3.2, "gap_type": "indirect", "valence_top_at": "Γ", "conduction_bottom_at": "M", "least_direct_gap_eV": 3.29, "least_direct_gap_at": "M", "band_gap_with_spin_orbit_eV": null, "sizes_of_the_largest_moments_within_atomic_spheres_μB": {"U": 1.87}}, "ground_state": {"method": "r²SCAN+U", "program": "dft", "energy_above_hull_meV_per_atom": 25, "band_gap_eV": 1.87, "band_gap_with_spin_orbit_eV": 1.76, "magnetic_order": "ferromagnetic", "kind_of_order_is_decided_in_this_method": false}, "notes_on_the_results": {"notes": ["Both edges belong to the majority spin.", "HSE06 with spin–orbit coupling isn't set up here for magnets. The change that the coupling makes in r²SCAN+U would leave a gap of 3.09 eV, but what it does to this partly filled shell there needn't hold in HSE06.", "The remaining notes are on the crystal's structure and ground state.", "The magnetic order is undecided, since the lowest states are too close to rank with confidence. The spins lie 7.7 Å or more apart and hardly couple, so they would be paramagnetic at all but the lowest temperatures.", "The gap depends on the order: in r²SCAN+U and on the same k-points, another state, with opposed spins and no net moment, has a gap that is 0.05 eV wider.", "An order of the f orbitals shifts atoms by up to 0.01 Å, which is averaged out in the structure that is given."]}, "run_times": {"this_property": ["HSE06 single point with band energies, 2 runs (15 atoms, 18 k-points, bands at 6 k-points, spin-polarised): 7.6 to 7.8 min each on 16 vCPUs (Intel Xeon).", "PBEsol+U single point, 2 runs (15 atoms, 9 k-points, spin-polarised): 17 to 25 s each on 4 vCPUs (Intel Xeon).", "PBEsol+U search for the lowest filling of the orbitals (15 atoms, 9 k-points, spin-polarised, light settings): 1.7 min on 4 vCPUs (Intel Xeon).", "Together these used 4.3 vCPU-hours."]}}